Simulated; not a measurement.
{"property": "segregation of a dopant, solute or vacancy to a planar fault", "host": "Ru", "host_structure": "fcc", "fault": "intrinsic stacking fault on (1 1 1)", "guest": "Sb on a site of Ru", "series": ["Guests on sites of Ru at the intrinsic stacking fault on (1 1 1) in fcc Ru"], "definition": "A segregation energy is that of the cell with the guest at a site, less that with it at the reference, 12.0 Å from the fault's middle. A negative one means that the fault binds the guest.", "method": "r²SCAN in VASP 6.6.1, with plane waves and PAW, in a fixed periodic cell of 132 sites, in which the faults lie 24 Å apart and the guest 9.3 Å from its images. The learned potential PET-MAD, which knows no charge, relaxed 15 starts, with the guest or its neighbours pushed off each site. r²SCAN relaxed every atom, from each ideal site, with no shake to break a start's symmetry. It took the PAW files Ru and Sb_GW, and our own optimiser moved the atoms. Any Bader charges are critic2's, on VASP's grid, and any moments are within the PAW spheres. The plane waves had a cutoff of 350 eV, with Gaussian smearing of 0.2 eV, and energies are taken to zero width. It was relaxed on 4×4×1 k-points, and its energy is on 7×7×2. Each final structure was run with and without spin, on the coarser mesh, and the lower state kept. PBEsol and RPBE repeated the main sites as single points on r²SCAN's structures, at 350 and 350 eV. The structures were scaled by 0.993 for PBEsol and 1.009 for RPBE, which brings the pure host to that functional's own volume. There is no spin–orbit coupling, and no vibration or temperature. Neighbours are listed out to 3.27 Å, or to 1.22 times the nearest one's distance if that is more. The clean fault's and the perfect crystal's values are from smaller cells, with their own meshes and cutoffs.", "known_errors": "No segregation energy has been checked directly. The changes that they imply in an intrinsic fault's energy missed their check against four measured alloys of Cu and Ag, with 5 to 10% of solute: all fell, as measured, but the median error was 75% (8 mJ/m²), and the three of Cu fell too far. Wider or longer cells, or denser k-meshes, moved the energies of ten substitutional solutes in nonmagnetic elemental metals by 0.005 eV (5%) on average, and at most by 0.02. Larger cells weren't tried in compounds. A search with three times the starts and no symmetry changed one of 13 cases drawn at random, none of them an interstitial, by over 0.01 eV. That was Ni in TiN, by 0.06, which can leave its site in several directions. A metal's expansion is an estimate, corrected by the finer mesh's stress and a guessed stiffness, and can differ by 0.05 Å from its relaxed structure's. Any checks and tests that are quoted were made in another program, our DFT code, on like cells. On six nonmagnetic solutes in metals, the two programs' segregation energies differed on average by 0.005 eV (6%) in r²SCAN, and 0.006 (9%) in PBEsol and RPBE.", "doubts": ["Some of these results are doubtful; see the notes after them."], "segregation_energy_on_the_site_nearest_the_fault's_middle_eV": {"r2SCAN": 0.781, "PBEsol": 0.762, "RPBE": 0.738}, "agreement": "The methods agree on the sign. They span 0.043, or 6% of their mean size.", "lowest_site_near_the_fault": {"height_ang": -5.43, "segregation_energy_eV": {"r2SCAN": -0.052, "PBEsol": -0.053, "RPBE": -0.049}}, "sites": [{"height_ang": -1.05, "segregation_energy_eV": {"r2SCAN": 0.781, "PBEsol": 0.762, "RPBE": 0.738}, "r2SCAN": {"without_the_guest": {"stacking": "hexagonal", "neighbours_ang": "3 Ru at 2.614, 3 Ru at 2.658, 6 Ru at 2.677"}, "neighbours_ang": "9 Ru at 2.725, 3 Ru at 2.734", "move_off_the_site_ang": 0.07, "bader_charge_e": 0.4, "segregation_on_the_coarser_mesh_eV": 0.85}}, {"height_ang": -3.22, "segregation_energy_eV": {"r2SCAN": 0.251, "PBEsol": 0.24, "RPBE": 0.234}, "r2SCAN": {"without_the_guest": {"stacking": "cubic", "neighbours_ang": "3 Ru at 2.658, 6 Ru at 2.677, 3 Ru at 2.696"}, "neighbours_ang": "3 Ru at 2.743, 6 Ru at 2.764, 3 Ru at 2.769", "move_off_the_site_ang": 0.07, "bader_charge_e": 0.4, "segregation_on_the_coarser_mesh_eV": 0.35}}, {"height_ang": -5.43, "segregation_energy_eV": {"r2SCAN": -0.052, "PBEsol": -0.053, "RPBE": -0.049}, "r2SCAN": {"without_the_guest": {"stacking": "cubic", "neighbours_ang": "3 Ru at 2.666, 6 Ru at 2.677, 3 Ru at 2.696"}, "neighbours_ang": "6 Ru at 2.761, 3 Ru at 2.770, 3 Ru at 2.788", "move_off_the_site_ang": 0.0, "bader_charge_e": 0.4, "segregation_on_the_coarser_mesh_eV": -0.03}}, {"height_ang": -9.79, "segregation_energy_eV": {"r2SCAN": -0.049}, "r2SCAN": {"without_the_guest": {"stacking": "cubic", "neighbours_ang": "9 Ru at 2.676, 3 Ru at 2.682"}, "neighbours_ang": "6 Ru at 2.763, 6 Ru at 2.777", "move_off_the_site_ang": 0.0, "bader_charge_e": 0.3, "segregation_on_the_coarser_mesh_eV": -0.055}}, {"height_ang": -11.97, "role": "the reference", "stands_at_eV": 0.0, "r2SCAN": {"without_the_guest": {"stacking": "cubic", "neighbours_ang": "12 Ru at 2.676"}, "neighbours_ang": "6 Ru at 2.760, 6 Ru at 2.777", "move_off_the_site_ang": 0.0, "bader_charge_e": 0.4}}], "change_in_the_fault's_energy_for_each_percent_of_those_sites_mJ_per_m2": {"about": "It's an estimate for dilute guests spread at random, with no segregation. One part sums the energies on the 6 atomic planes of Ru nearest the fault, and is uncertain by about 7.6, from the reference alone. The other is from the fault's own stress, as each per cent changes the lattice by +0.164%, taken as alike along all axes.", "r2SCAN": 39.0, "its_parts": {"from_the_sites": 50.6, "from_the_lattice": -11.6}}, "relaxation_volume_at_the_reference_from_the_cell's_pressure_r2SCAN_ang3": 6.6, "clean_fault_r2SCAN": {"energy_mJ_per_m2": -605, "expansion_along_the_normal_ang": -0.1, "volume_for_each_site_ang3": 13.51}, "perfect_crystal_r2SCAN": {"space_group": "Fm-3m (225)", "unstrained_cell_to_which_the_indices_refer": {"a_ang": 3.786, "b_ang": 3.786, "c_ang": 3.786, "alpha": 90.0, "beta": 90.0, "gamma": 90.0}, "bulk_modulus_at_fixed_shape_and_sites_GPa": 333}, "structures_r2SCAN": {"about": "The atoms are those nearest the guest, in Å from it, with z along the fault's normal.", "cell_ang": [[8.031, -4.637, 0.0], [0.0, 9.273, 0.0], [0.0, 0.0, 23.945]], "at_a_height_of_-1.05_ang": ["Sb 0.000 0.000 0.000", "Ru 1.351 2.365 0.063", "Ru 2.723 -0.012 0.063", "Ru -1.372 -2.352 0.063", "Ru 1.372 -2.352 0.063", "Ru -2.723 -0.012 0.063", "Ru -1.351 2.365 0.063", "Ru 1.404 0.811 -2.194", "Ru 0.000 -1.621 -2.194", "Ru -1.404 0.811 -2.194", "Ru 1.358 0.784 2.240", "Ru 0.000 -1.568 2.240", "Ru -1.358 0.784 2.240", "Ru -2.676 -1.545 -2.099", "Ru 2.676 -1.545 -2.099", "Ru 0.000 3.090 -2.099", "Ru -2.678 -1.546 2.187", "Ru 2.678 -1.546 2.187", "Ru 0.000 3.093 2.187", "Ru 0.000 0.000 4.314", "Ru -1.333 -0.769 -4.316", "Ru 0.000 1.539 -4.316", "Ru 1.333 -0.769 -4.316", "Ru 2.686 3.082 -2.107", "Ru 4.012 0.785 -2.107", "Ru -1.326 -3.867 -2.107", "Ru 1.326 -3.867 -2.107", "Ru -4.012 0.785 -2.107", "Ru -2.686 3.082 -2.107", "Ru 4.012 2.316 0.073"], "at_the_reference": ["Sb 0.000 0.000 0.000", "Ru 1.380 2.391 0.000", "Ru 2.760 0.000 0.000", "Ru -1.380 -2.391 0.000", "Ru 1.380 -2.391 0.000", "Ru -2.760 0.000 0.000", "Ru -1.380 2.391 0.000", "Ru 1.390 0.802 -2.266", "Ru -1.390 -0.802 2.266", "Ru 1.390 -0.802 2.266", "Ru 0.000 -1.605 -2.266", "Ru 0.000 1.605 2.266", "Ru -1.390 0.802 -2.266", "Ru 2.663 1.537 2.176", "Ru -2.663 -1.537 -2.176", "Ru 0.000 -3.075 2.176", "Ru 2.663 -1.537 -2.176", "Ru -2.663 1.537 2.176", "Ru 0.000 3.075 -2.176", "Ru -4.006 -0.783 2.194", "Ru 2.681 3.078 -2.194", "Ru -2.681 -3.078 2.194", "Ru 4.006 0.783 -2.194", "Ru -1.325 -3.860 -2.194", "Ru 2.681 -3.078 2.194", "Ru 1.325 -3.860 -2.194", "Ru 4.006 -0.783 2.194", "Ru -4.006 0.783 -2.194", "Ru -1.325 3.860 2.194", "Ru -2.681 3.078 -2.194"]}, "notes_on_the_results": {"doubts": ["The two farthest sites differ by 0.049 eV, or 6% of the largest energy near the fault, so the reference is that uncertain."]}, "run_times": ["r²SCAN relaxation of the perfect crystal, in VASP (1 atoms): 294 s on 16 vCPUs (AMD EPYC).", "r²SCAN relaxation of a fault, with single points of it and of the perfect crystal, in VASP (11 atoms): 1,839 s on 32 vCPUs (AMD EPYC).", "a search of a guest's sites and forms on the learned potential PET-MAD (132 atoms): 83 s on 16 vCPUs (AMD EPYC).", "r²SCAN runs of the wide cell without a guest, in VASP, 2 runs (132 atoms): 3,087 to 8,462 s each on 32 vCPUs (AMD EPYC, Intel Xeon).", "r²SCAN relaxation and single point of a guest at one site, in VASP, 5 runs (132 atoms): 3,778 to 10,001 s each on 32 vCPUs (AMD EPYC, Intel Xeon).", "PBEsol search for the perfect crystal's volume, in VASP (1 atoms): 49 s on 16 vCPUs (AMD EPYC).", "PBEsol single points on r²SCAN's structures, in VASP, 4 runs (132 atoms): 1,799 to 4,897 s each on 32 vCPUs (AMD EPYC, Intel Xeon).", "RPBE search for the perfect crystal's volume, in VASP (1 atoms): 65 s on 16 vCPUs (AMD EPYC).", "RPBE single points on r²SCAN's structures, in VASP, 4 runs (132 atoms): 2,628 to 4,246 s each on 32 vCPUs (AMD EPYC)."]}